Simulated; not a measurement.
{"formula": "La2AuGa", "space_group": "P2_1/m", "property": "relaxed structure and formation energy", "method": {"name": "r²SCAN", "program": "our DFT code", "known_error": "On alloys and other crystals with few anions or none in our tests, it missed measured formation enthalpies by 0.05 eV per atom and volumes by 1.5% on average. Its competing phases and elements may have used any of our builds. Put on one zero, their energies agreed within 0.13 meV per atom in nine of ten, but about one magnetic run in fifty ended in another state."}, "notes": ["A learned potential took the relaxation's first steps, and DFT finished it. No distortion of lower symmetry was looked for, except any that an order of spins or orbitals brings, so the crystal may be unstable against one.", "The values with spin–orbit coupling rest on a further run, with no atom moved. All the others leave it out. In our tests on six compounds, our DFT code and VASP differed by 0.01 eV per atom on average in the coupling's effect on the formation energy.", "The hull is built from a list of measured and predicted phases of these elements, in the same method. Most of those were relaxed by a learned potential and then loosely by DFT, which in a few left the potential's cell as it was.", "In our tests the cohesive energies of 22 transition metals missed by 0.4 eV per atom on average, and a compound carries its elements' errors in proportion.", "The states at the Fermi level are averaged over about 0.1 eV.", "A label such as La1 counts that element's sites, in the structure's order.", "The formation energy is relative to double hcp La, fcc Au and α-Ga.", "Our list of phases has no other structure of this formula, so none was compared."], "values": {"formation_energy_eV_per_atom": -0.737, "energy_above_hull_meV_per_atom": 59, "cohesive_energy_eV_per_atom": 4.27, "band_gap_eV": 0.0, "states_at_fermi_level_per_eV_per_atom": 0.74, "unenhanced_sommerfeld_coefficient_mJ_per_K2_per_mol_of_atoms": 1.74, "density_g_per_cm3": 8.03, "volume_Å3_per_atom": 28.15, "magnetic_order": "none", "formation_energy_with_spin_orbit_eV_per_atom": -0.754, "band_gap_with_spin_orbit_eV": 0.0, "states_at_fermi_level_with_spin_orbit_per_eV_per_atom": 0.74, "dimensions_of_bonding": 3, "is_polar": false, "nearest_neighbours_Å": {"Au–Ga": 2.91, "La–Au": 3.18}, "neighbours": {"La1": "3 Au (2 at 3.19 and 1 at 3.29 Å), 4 Ga (1 at 3.20 and 3 at 3.26 Å) and 7 La at 3.91 to 4.15 Å", "La2": "4 Au (2 at 3.18, 1 at 3.22 and 1 at 3.33 Å), 3 Ga (2 at 3.22 and 1 at 3.29 Å) and 7 La at 3.93 to 4.13 Å", "Au": "2 Ga at 2.91 Å and 7 La at 3.18 to 3.33 Å", "Ga": "2 Au at 2.91 Å and 7 La at 3.20 to 3.29 Å"}, "lowest_mixture_of_other_formulas": [{"formula": "LaAu", "space_group": "Cmcm", "share_of_atoms": 0.5, "formation_energy_eV_per_atom": -0.9, "structure_is_from": "the Materials Project"}, {"formula": "LaGa", "space_group": "Cmcm", "share_of_atoms": 0.5, "formation_energy_eV_per_atom": -0.69, "structure_is_from": "the Materials Project"}], "energy_above_that_mixture_meV_per_atom": 59}, "structure": {"cell": {"a": 6.12, "b": 4.605, "c": 8.599, "beta": 111.69}, "sites": [["La", "2e", 0.1961, 0.25, 0.4214], ["La", "2e", 0.7131, 0.25, 0.9364], ["Au", "2e", 0.1473, 0.25, 0.7899], ["Ga", "2e", 0.6232, 0.25, 0.2912]], "relaxed_in": "r²SCAN", "before_relaxation": {"source": "a calculated one from the Alexandria database", "space_group": "P2_1/m", "cell": {"a": 6.26, "b": 4.656, "c": 8.25, "beta": 110.58}, "sites": [["La", "2e", 0.1969, 0.25, 0.4164], ["La", "2e", 0.7109, 0.25, 0.9311], ["Au", "2e", 0.1478, 0.25, 0.7911], ["Ga", "2e", 0.6298, 0.25, 0.2981]]}}, "notes_on_the_results": {"notes": ["No lower state came from starting with parallel or opposed spins. The first, coarse run had moments, which died in the relaxation."]}, "run_times": {"relaxation_and_ground_state": ["The learned potential PET-MAD, first guess at the structure, which DFT may not use (8 atoms): 13 s on 4 vCPUs (AMD EPYC).", "Our DFT code, r²SCAN single point, 9 runs (8 atoms): from 19 s (144 k-points, light settings) to 73 s (150 k-points, spin-polarised, light settings) on 4 vCPUs (Intel Xeon), summing to 6.7 min.", "Our DFT code, r²SCAN single point, 3 runs: from 20 s (8 atoms, 384 k-points) to 61 s (16 atoms, 72 k-points, spin-polarised, light settings) on 16 vCPUs (Intel Xeon), summing to 2.0 min.", "Our DFT code, r²SCAN relaxation, 2 runs (8 atoms, 160 k-points, spin-polarised): 57 s (6 steps) and 68 s (7 steps) on 16 vCPUs (Intel Xeon).", "Our DFT code, r²SCAN single point with band energies (8 atoms, 210 k-points, bands at 272 k-points): 24 s on 16 vCPUs (Intel Xeon).", "Our DFT code, r²SCAN single point with density of states (8 atoms, 96 k-points, 768-point k-mesh for the density of states): 15 s on 16 vCPUs (Intel Xeon).", "Our DFT code, r²SCAN+SOC single point with density of states (8 atoms, 96 k-points, 768-point k-mesh for the density of states): 29 s on 16 vCPUs (AMD EPYC).", "Together these used 1.8 vCPU-hours."]}}